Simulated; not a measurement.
{"formula": "Mg2CoRuGe2", "space_group": "Ibam", "property": "altermagnetism and spin splitting", "method": {"name": "r²SCAN", "program": "dft", "known_error": "Its classing of a given order agreed with a second analysis for all 137 antiferromagnets in our tests, so it is as sure as the calculated order and structure."}, "notes": ["The remaining notes are on the crystal's structure and ground state.", "r²SCAN puts the magnetic metals Cr, Fe and Co too low in energy beside many of their compounds, so one that has been made can seem unstable, most of all where that element is among its competing phases.", "r²SCAN can give a metal moments that are too large, or that the real one lacks, and can choose the wrong order."], "structure": {"cell": {"a": 5.678, "b": 11.891, "c": 5.821}, "sites": [["Mg", "8j", 0.2489, 0.1569, 0], ["Co", "4a", 0, 0, 0.25], ["Ru", "4b", 0.5, 0, 0.25], ["Ge", "8j", 0.2403, 0.8892, 0]], "relaxed_in": "r²SCAN", "starting_structure": "a calculated one from the Alexandria database"}, "values": {"is_altermagnet": false, "largest_spin_moment_within_a_sphere_μB": 0.53}, "ground_state": {"method": "r²SCAN", "program": "dft", "energy_above_hull_meV_per_atom": 2, "magnetic_order": "antiferromagnetic"}, "notes_on_the_results": {"notes": ["In the calculated order, spins are parallel out to 2.91 Å, and opposed in all of the Co–Co pairs at 5.68 Å and in none at 5.82 Å. The real crystal's pattern can be another.", "It isn't an altermagnet, since a translation takes one spin's atoms to the other's, which makes the two spins' bands the same at every k-point. None of the orders that were searched is one."]}}